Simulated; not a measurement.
{"formula": "Sc2Pd3Al", "space_group": "P-3m1", "property": "Bader charges", "method": {"name": "r²SCAN, with Bader's analysis of the density", "program": "our DFT code", "known_error": "In our tests on over 100 crystals, our DFT code's and VASP's mean charges of an element differed by 0.01 e in the median, and by about 0.3 e at most, in perchlorates, where our DFT code's match a calculation with all the electrons."}, "notes": ["Sites are numbered by element in the order of the structure's list, and are given only where an element's atoms differ by 0.05 e or more.", "A Bader charge is not an oxidation state: in a salt it's usually smaller, and in an alloy it also counts how the atoms share the space.", "Our own script averages the atoms' charges, and gives any maximum of the density on a bond between two like atoms of a non-metal or metalloid to those atoms.", "Electrons between the atoms, as in an electride, count as an atom's unless the density has a maximum there."], "values": {"mean_charges_e": {"Sc": 1.62, "Pd": -1.48, "Al": 1.2}, "charges_of_unlike_sites_e": {"Pd1": -1.49, "Pd2": -1.39, "Pd3": -1.56}, "mean_basin_volumes_Å3": {"Sc": 10.3, "Pd": 22.9, "Al": 10.4}}, "structure": {"cell": {"a": 4.543, "c": 11.145}, "sites": [["Sc", "1a", 0, 0, 0], ["Sc", "1b", 0, 0, 0.5], ["Sc", "2d", "1/3", "2/3", 0.1767], ["Pd", "2c", 0, 0, 0.2563], ["Pd", "2d", "1/3", "2/3", 0.4223], ["Pd", "2d", "1/3", "2/3", 0.9092], ["Al", "2d", "1/3", "2/3", 0.6648]], "relaxed_in": "r²SCAN", "starting_structure": "a calculated one from the Alexandria database"}, "ground_state": {"method": "r²SCAN", "program": "our DFT code", "energy_above_hull_meV_per_atom": 14, "magnetic_order": "none"}, "run_times": {"this_property": ["Our DFT code, r²SCAN single point with Bader charges (12 atoms, 605 k-points): 37 s on 4 vCPUs (AMD EPYC)."]}}